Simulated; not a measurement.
{"formula": "BaAg2IrBr8", "space_group": "P-1", "property": "relaxed structure and formation energy", "method": {"name": "r²SCAN+rVV10", "program": "dft", "known_error": "On layered crystals in our tests, it missed measured formation enthalpies by 0.08 eV per atom and volumes by 1.9% on average. Its competing phases and elements may have used any of our builds. Put on one zero, their energies agreed within 0.13 meV per atom in nine of ten, but about one magnetic run in fifty ended in another state."}, "notes": ["The values with spin–orbit coupling rest on a further run, with no atom moved. All the others leave it out.", "The hull is built from a list of measured and predicted phases of these elements, in the same method. Most of those were relaxed by a learned potential and then loosely by DFT, which in a few left the potential's cell as it was.", "In our tests the cohesive energies of 22 transition metals missed by 0.4 eV per atom on average, and a compound carries its elements' errors in proportion.", "The states at the Fermi level are averaged over about 0.1 eV.", "A label such as Br1 counts that element's sites, in the structure's order.", "Our list of phases has no other structure of this formula, so none was compared."], "caution": "Some of these results are doubtful; see the notes after them.", "values": {"formation_energy_eV_per_atom": -0.874, "energy_above_hull_meV_per_atom": 49, "cohesive_energy_eV_per_atom": 3.21, "band_gap_eV": 0.0, "states_at_fermi_level_per_eV_per_atom": 0.56, "unenhanced_sommerfeld_coefficient_mJ_per_K2_per_mol_of_atoms": 1.31, "density_g_per_cm3": 5.79, "volume_Å3_per_atom": 28.3, "magnetic_order": "none", "formation_energy_with_spin_orbit_eV_per_atom": -0.874, "band_gap_with_spin_orbit_eV": 0.0, "states_at_fermi_level_with_spin_orbit_per_eV_per_atom": 0.63, "dimensions_of_bonding": 2, "is_polar": false, "nearest_neighbours_Å": {"Ir–Br": 2.46, "Ag–Br": 2.68, "Ba–Br": 3.22}, "neighbours": {"Ag": "6 Br at 2.68 to 3.07 Å [AgBr₆ octahedron, uneven bonds, angles 73 to 106°]", "Ba": "8 Br (6 at 3.22 to 3.26 and 2 at 4.04 Å) and 4 Ag (2 at 3.96 and 2 at 4.05 Å) [2 more Br at 4.34 Å]", "Ir": "6 Br (2 at 2.46, 2 at 2.49 and 2 at 2.50 Å) [IrBr₆ octahedron]", "Br1": "1 Ir at 2.46 Å and 2 Ag at 2.74 and 3.07 Å", "Br2 and Br3": "1 Ir at 2.49 to 2.50 Å, 1 Ag at 2.81 to 2.82 Å (Ir–Br–Ag 96 to 101°) and 1 Ba at 3.22 to 3.26 Å", "Br4": "2 Ag at 2.68 and 3.05 Å and 2 Ba at 3.23 and 4.04 Å"}, "shortest_distances_of_other_pairs_Å": {"Ag–Ir": 3.94}, "lowest_mixture_of_other_formulas": [{"formula": "Ag3Br4", "space_group": "C2/m", "share_of_atoms": 0.389, "formation_energy_eV_per_atom": -0.397, "structure_is_by_analogy": true}, {"formula": "IrBr3", "space_group": "C2/m", "share_of_atoms": 0.333, "formation_energy_eV_per_atom": -0.386, "structure_is_from": "the Materials Project"}, {"formula": "BaBr2", "space_group": "Pnma", "share_of_atoms": 0.25, "formation_energy_eV_per_atom": -2.556, "structure_is_from": "the Materials Project"}, {"formula": "Br2", "share_of_atoms": 0.028}], "energy_above_that_mixture_meV_per_atom": 49}, "structure": {"cell": {"a": 6.157, "b": 6.7, "c": 8.843, "alpha": 90.5, "beta": 92.95, "gamma": 111.17}, "sites": [["Ag", "2i", 0.0107, 0.4927, 0.7518], ["Ba", "1a", 0, 0, 0], ["Ir", "1b", 0, 0, 0.5], ["Br", "2i", 0.2343, 0.7716, 0.4863], ["Br", "2i", 0.2495, 0.2477, 0.3173], ["Br", "2i", 0.2674, 0.2253, 0.7085], ["Br", "2i", 0.301, 0.6928, 0.9885]], "relaxed_in": "r²SCAN+rVV10", "before_relaxation": {"source": "a calculated one from the Alexandria database", "space_group": "P-1", "cell": {"a": 6.63, "b": 6.952, "c": 8.856, "alpha": 91.54, "beta": 93.28, "gamma": 109.51}, "sites": [["Ag", "2i", 0.0058, 0.4879, 0.7554], ["Ba", "1a", 0, 0, 0], ["Ir", "1b", 0, 0, 0.5], ["Br", "2i", 0.2181, 0.7726, 0.482], ["Br", "2i", 0.2287, 0.2397, 0.3214], ["Br", "2i", 0.2528, 0.2171, 0.7113], ["Br", "2i", 0.2744, 0.6936, 0.9906]]}}, "notes_on_the_results": {"notes": ["DFT reaches this structure both by itself and after a learned potential has taken the relaxation's first steps. No distortion of lower symmetry was looked for, except any that an order of spins or orbitals brings, so the crystal may be unstable against one.", "Through its 6 Br, Ag shares edges with 2 Ag, 2 Ba and 2 Ir, and corners with 2 Ba. Through its 8 Br, Ba shares edges with 4 Ag, 2 Ba and 2 Ir, and corners with 4 Ag. Through its 6 Br, Ir shares edges with 4 Ag and 2 Ba.", "The strongest bonds, judged by their lengths, form layers, and the shortest contact between those is Br–Br at 3.57 Å.", "The formation energy is relative to fcc Ag, bcc Ba, fcc Ir and solid Br₂.", "No lower state came from starting with parallel or opposed spins. The relaxation ended with a net 0.24 μB in its cell of 12 atoms, which counts as only a trace, so the final run had no spin.", "Its Fermi level lies about 0.2 eV below a gap of about 1.8 eV, with 1 hole between them for every 12 atoms.", "In our runs, under 1% of the halogen-rich crystals that began from a measured structure were metals without moments. So the real crystal may distort, split its valences or take moments, and have a gap, though HSE06 seldom opened one in such a metal's own structure."]}, "run_times": {"relaxation_and_ground_state": ["The learned potential PET-MAD, first guess at the structure, which DFT may not use (12 atoms): 13 s on 4 vCPUs (Intel Xeon).", "r²SCAN+rVV10 single point, 17 runs: from 8 s (12 atoms, 24 k-points, spin-polarised) to 45 s (24 atoms, 32 k-points, spin-polarised, light settings) on 16 vCPUs, summing to 6.4 min.", "r²SCAN+rVV10 relaxation, 6 runs (12 atoms): from 15 s (48 k-points, 4 steps) to 2.0 min (120 k-points, spin-polarised, 9 steps) on 16 vCPUs (Intel Xeon), summing to 6.4 min.", "r²SCAN+rVV10 single point with band energies (12 atoms, 144 k-points, bands at 364 k-points): 41 s on 16 vCPUs (Intel Xeon).", "r²SCAN+rVV10 single point with density of states (12 atoms, 60 k-points, 480-point k-mesh for the density of states): 20 s on 16 vCPUs (Intel Xeon).", "r²SCAN+rVV10+SOC single point with density of states (12 atoms, 60 k-points, 480-point k-mesh for the density of states): 90 s on 16 vCPUs (Intel Xeon).", "Together these used 4.1 vCPU-hours."]}}